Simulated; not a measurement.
{"formula": "Cr2TeO6", "space_group": "P4_2/mnm", "property": "effective masses", "method": {"name": "r²SCAN+U without spin–orbit coupling or phonons, as the bare bands' conductivity masses, averaged over each edge's carriers at 300 K", "program": "The DFT code and BoltzTraP2 26.3.1"}, "notes": ["A carrier's mass is the harmonic mean over directions.", "The distance to the next band is the least at one k-point, among the states within 0.1 eV of the edge.", "The moments are held in their order, which a real crystal may have lost at 300 K. Another order, even of nearly the same energy, can halve or double a heavy mass.", "These masses can depend strongly on the U, and with the same U two codes differed by a quarter in one of our tests. Real carriers in such a crystal may hop as small polarons, which are left out.", "The remaining notes are on the crystal's structure and ground state.", "In our tests on oxides, the gap in r²SCAN with a U missed measured ones by 0.5 eV on average, and was about as often too wide as too narrow.", "r²SCAN+U can choose the wrong magnetic order, or give one to a crystal that really has none."], "caution": "Some of these results are doubtful; see the notes after them.", "structure": {"cell": {"a": 4.561, "c": 9.028}, "sites": [["Cr", "4e", 0, 0, 0.335], ["Te", "2a", 0, 0, 0], ["O", "4f", 0.3001, 0.3001, 0], ["O", "8j", 0.3075, 0.3075, 0.3366]], "relaxed_in": "r²SCAN+U (U = 1 eV on Cr)", "starting_structure": "a measured one from the Crystallography Open Database"}, "values": {"electron_mass_mₑ": 1.2, "electron_masses_by_direction_mₑ": {"in the ab plane": 0.85, "along c": 6.8}, "electron_density_of_states_mass_mₑ": 1.7, "effective_density_of_conduction_states_at_300_K_per_cm3": 5.6e+19, "conduction_bottom_at": "A", "distance_to_the_next_conduction_band_of_its_spin_eV": 0.0, "hole_mass_mₑ": 5.2, "hole_masses_by_direction_mₑ": {"in the ab plane": 3.8, "along c": 21}, "hole_density_of_states_mass_mₑ": 5.6, "effective_density_of_valence_states_at_300_K_per_cm3": 3.3e+20, "valence_top_at": "A", "distance_to_the_next_valence_band_of_its_spin_eV": 0.0}, "ground_state": {"method": "r²SCAN+U", "program": "dft", "energy_above_hull_meV_per_atom": 0, "magnetic_order": "antiferromagnetic"}, "notes_on_the_results": {"on_the_method": {"known_error": "We have no test on magnets or on bands as narrow as its holes', whose masses depend strongly on the functional and the U, and whose real carriers often hop as small polarons."}}, "run_times": {"this_property": ["r²SCAN+U single point with band energies, 6 runs (18 atoms, 192 k-points, spin-polarised): from 18 s (bands at 14 k-points) to 89 s (bands at 320 k-points) on 16 vCPUs (AMD EPYC), summing to 3.9 min.", "BoltzTraP2, band interpolation and Boltzmann transport (18 atoms, 12 bands, 278 irreducible k-points): 18 s on 4 vCPUs (AMD EPYC).", "Together these used 64 vCPU-minutes."]}}